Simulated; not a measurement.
{"formula": "C10H8ClNO", "space_group": "P-1", "property": "band gap", "method": {"name": "HSE06, without phonons or spin–orbit coupling, but for the values that name the coupling", "program": "dft", "known_error": ""}, "notes": ["HSE06's band edges were sought on its k-mesh, at points where the ground state's bands lie at or near their edges, and where its own levels pointed to a narrower gap. So a place that symmetry doesn't fix is usually taken from those bands, and is only rough.", "Coordinates of k are in the reciprocal axes of the conventional cell."], "values": {"band_gap_eV": 3.88, "gap_type": "indirect", "valence_top_at": "near k = (−0.17, 0.5, 0.29)", "conduction_bottom_at": "near k = (0.05, 0.15, −0.22)", "least_direct_gap_eV": 3.94, "least_direct_gap_at": "near k = (0.07, 0.44, −0.37)", "band_gap_with_spin_orbit_eV": 3.88}, "structure": {"cell": {"a": 6.99, "b": 7.09, "c": 9.05, "alpha": 93.13, "beta": 106.74, "gamma": 109.88}, "sites": [["C", "2i", 0.0232, 0.2955, 0.3319], ["C", "2i", 0.0398, 0.2233, 0.6253], ["C", "2i", 0.0624, 0.1892, 0.7806], ["C", "2i", 0.1597, 0.8012, 0.4856], ["C", "2i", 0.1723, 0.7624, 0.6343], ["C", "2i", 0.2251, 0.284, 0.5768], ["C", "2i", 0.2617, 0.218, 0.8838], ["C", "2i", 0.3806, 0.7854, 0.7569], ["C", "2i", 0.4274, 0.3111, 0.6842], ["C", "2i", 0.445, 0.2804, 0.8354], ["H", "2i", 0.0807, 0.8622, 0.1847], ["H", "2i", 0.2772, 0.1916, 1.0028], ["H", "2i", 0.305, 0.8543, 0.4536], ["H", "2i", 0.3686, 0.6383, 0.7943], ["H", "2i", 0.4026, 0.889, 0.8601], ["H", "2i", 0.3983, 0.6958, 0.082], ["H", "2i", 0.4022, 0.2372, 0.3375], ["H", "2i", 0.4332, 0.6389, 0.3544], ["O", "2i", 0.4386, 0.1315, 0.2916], ["N", "2i", 0.211, 0.3166, 0.4275], ["Cl", "2i", 0.0154, 0.3416, 0.1427]], "relaxed_in": "r²SCAN+rVV10", "starting_structure": "a measured one from the Crystallography Open Database"}, "ground_state": {"method": "r²SCAN+rVV10", "program": "dft", "energy_above_hull_meV_per_atom": 257, "band_gap_eV": 3.18, "magnetic_order": "none"}, "notes_on_the_results": {"notes": ["Spin–orbit coupling doesn't change the gap in r²SCAN on this structure, and so is taken not to change HSE06's."]}, "run_times": {"this_property": ["HSE06 single point with band energies (42 atoms, 18 k-points, bands at 9 k-points): 21 s on 16 vCPUs (AMD EPYC).", "r²SCAN single point, 2 runs (42 atoms): 6 s (24 k-points) and 16 s (120 k-points) on 16 vCPUs (AMD EPYC).", "r²SCAN single point with band energies, 3 runs (42 atoms, 24 k-points): from 8 s (bands at 54 k-points) to 17 s (bands at 106 k-points) on 16 vCPUs, summing to 33 s.", "r²SCAN+SOC single point with band energies (42 atoms, 24 k-points, with a search for the band edges over many further k-points): 27 s on 16 vCPUs (AMD EPYC).", "Together these used 27 vCPU-minutes.", "Of these, the runs added for a study of the band edges with spin–orbit coupling (methods run: r²SCAN, r²SCAN+SOC) used 22 vCPU-minutes.", "A calculation may also rest on runs that weren't added for it."]}}